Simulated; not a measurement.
{"formula": "VPd3", "space_group": "I4/mmm", "property": "shifts of the vibrations at Γ with pressure", "method": {"name": "harmonic modes at Γ, from force constants by displacements in r²SCAN, in cells with 2% less and more volume, with the shape and atoms relaxed, in the same magnetic order", "program": "The DFT code, with our own scripts for the modes and their slopes", "known_error": "In our only test on a metal, Sb, the slope was nearly twice the measured one, while in 14 insulators without moments, half of 62 measured slopes, all under 10 cm⁻¹ per GPa, were met within 0.4."}, "notes": ["A Grüneisen parameter is −d ln ν/d ln V, and a slope is that times the frequency over the bulk modulus, both at zero pressure and 0 K.", "In our tests, two codes' Grüneisen parameters differed by up to 0.15 for lines above 170 cm⁻¹, and mostly by up to 0.4 for those from 90 to 150, and none under 90 was compared. For a line near 90 cm⁻¹ that pressure softens fast, they were −5.9 and −4.4.", "The magnetic order lowers the symmetry, and so splits some lines. Their means are given.", "The k-points can move a metal's low modes far: in our tests a denser mesh raised one by half in one metal, and made a large imaginary one real in another.", "The remaining notes are on the crystal's structure and ground state.", "r²SCAN can give a metal moments that are too large, or that the real one lacks, and can choose the wrong order."], "caution": "Some of these results are doubtful; see the notes after them.", "values": {"highest_mode_slope_cm-1_per_GPa": 2.7, "highest_mode_gruneisen_parameter": 2.31, "least_gruneisen_parameter_of_modes_from_50_cm-1": 2.2, "modes": [{"frequency_cm-1": 143, "symmetry": "B1g", "allowed_in": "Raman", "gruneisen_parameter": 2.4, "slope_cm-1_per_GPa": 1.9, "kinetic_energy_and_motion": "Pd 100%"}, {"frequency_cm-1": 162, "symmetry": "Eu", "allowed_in": "infrared", "gruneisen_parameter": 2.2, "slope_cm-1_per_GPa": 2.0, "kinetic_energy_and_motion": "Pd 99%"}, {"frequency_cm-1": 174, "symmetry": "Eu", "allowed_in": "infrared", "gruneisen_parameter": 2.57, "slope_cm-1_per_GPa": 2.5, "kinetic_energy_and_motion": "V 85%"}, {"frequency_cm-1": 177, "symmetry": "A2u", "allowed_in": "infrared", "gruneisen_parameter": 2.85, "slope_cm-1_per_GPa": 2.7, "kinetic_energy_and_motion": "V 86%"}, {"frequency_cm-1": 212, "symmetry": "Eg", "allowed_in": "Raman", "gruneisen_parameter": 2.29, "slope_cm-1_per_GPa": 2.6, "kinetic_energy_and_motion": "Pd 100%"}, {"frequency_cm-1": 214, "symmetry": "A2u", "allowed_in": "infrared", "gruneisen_parameter": 2.31, "slope_cm-1_per_GPa": 2.7, "kinetic_energy_and_motion": "Pd 100%"}], "bulk_modulus_GPa": 183, "percent_change_of_axes_for_1_percent_of_volume": {"a": 0.33, "c": 0.34}}, "measured": ["Measured on VPd3 (alloy, Fm-3m): bulk modulus 179.7 GPa (ultrasonic sound velocities at 10 MHz)."], "structure": {"cell": {"a": 3.849, "c": 7.826}, "sites": [["V", "2a", 0, 0, 0], ["Pd", "2b", 0, 0, 0.5], ["Pd", "4d", 0, 0.5, 0.25]], "relaxed_in": "r²SCAN", "starting_structure": "a measured one from the Crystallography Open Database"}, "ground_state": {"method": "r²SCAN", "program": "dft", "energy_above_hull_meV_per_atom": 0, "magnetic_order": "antiferromagnetic"}, "notes_on_the_results": {"notes": ["If it's really a metal, free electrons largely hide the infrared lines.", "A separate calculation of its harmonic spectrum, by frozen waves, found no imaginary mode at its own wavevectors."]}, "run_times": {"this_property": ["r²SCAN relaxation in a fixed cell, 8 runs (8 atoms, 810 k-points, spin-polarised, 1 step): 22 to 78 s each on 16 vCPUs, summing to 4.8 min.", "r²SCAN finite-difference Γ-point phonons with their ground state, 3 runs (8 atoms, 810 k-points, spin-polarised): 11 to 16 min each on 16 vCPUs, summing to 39 min.", "Together these used 12 vCPU-hours."]}}